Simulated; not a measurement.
{"formula": "CrV(PO4)2", "space_group": "P1", "property": "effective masses", "method": {"name": "r²SCAN+U without spin–orbit coupling or phonons, as the bare bands' conductivity masses, averaged over each edge's carriers at 300 K", "program": "The DFT code and BoltzTraP2 26.3.1"}, "notes": ["A carrier's mass is the harmonic mean over directions.", "The distance to the next band is the least at one k-point, among the states within 0.1 eV of the edge.", "A density-of-states mass is that of one band with both spins which would hold as many carriers.", "The moments are held in their order, which a real crystal may have lost at 300 K. Another order, even of nearly the same energy, can halve or double a heavy mass.", "Values are capped at 50 mₑ. A heavier mass is only rough, and the interpolation's noise can make it far too light.", "These masses can depend strongly on the U, and with the same U two codes differed by a quarter in one of our tests. Real carriers in such a crystal may hop as small polarons, which are left out.", "Coordinates of k are in the reciprocal axes of the conventional cell.", "The remaining notes are on the crystal's structure and ground state.", "In our tests on oxides, the gap in r²SCAN with a U missed measured ones by 0.5 eV on average, and was about as often too wide as too narrow.", "r²SCAN+U can choose the wrong magnetic order, or give one to a crystal that really has none.", "With a U, an order of the d orbitals can distort a crystal far more than it really does."], "caution": "Some of these results are doubtful; see the notes after them.", "values": {"electron_mass_mₑ": 18, "electron_masses_by_direction_mₑ": {"at 19° from c": 8.7, "at 12° from [01−1]": 22, "normal to the bc plane": "over 50"}, "electron_density_of_states_mass_mₑ": 8.0, "effective_density_of_conduction_states_at_300_K_per_cm3": 5.6e+20, "conduction_bottom_at": "zone-boundary point k = (0.5, 0.5, 0.5)", "distance_to_the_next_conduction_band_of_its_spin_eV": 0.05, "distance_to_the_conduction_bottom_of_the_other_spin_eV": 0.09, "hole_mass_mₑ": 26, "hole_masses_by_direction_mₑ": {"at 14° from [01−1]": 13, "at 16° from [1−10]": 32, "at 5° from [111]": "over 50"}, "hole_density_of_states_mass_mₑ": 10, "effective_density_of_valence_states_at_300_K_per_cm3": 8.3e+20, "valence_top_at": "zone-boundary point k = (0, 0.5, 0)", "distance_to_the_next_valence_band_of_its_spin_eV": 0.06, "distance_to_the_valence_top_of_the_other_spin_eV": 0.06}, "structure": {"cell": {"a": 8.261, "b": 8.307, "c": 8.317, "alpha": 61.66, "beta": 62.05, "gamma": 62.02}, "sites": [["Cr", "1a", 0, 0, 0], ["Cr", "1a", 0.1423, 0.1399, 0.1419], ["Cr", "1a", 0.6413, 0.6408, 0.6404], ["V", "1a", 0.2851, 0.281, 0.2805], ["V", "1a", 0.4967, 0.5007, 0.5007], ["V", "1a", 0.7847, 0.7805, 0.7814], ["P", "1a", 0.0941, 0.6867, 0.3888], ["P", "1a", 0.1868, 0.5987, 0.8916], ["P", "1a", 0.39, 0.095, 0.6877], ["P", "1a", 0.5976, 0.8894, 0.185], ["P", "1a", 0.6887, 0.3889, 0.0954], ["P", "1a", 0.8908, 0.1857, 0.5975], ["O", "1a", 0.0346, 0.6383, 0.8142], ["O", "1a", 0.0457, 0.2003, 0.3919], ["O", "1a", 0.079, 0.894, 0.235], ["O", "1a", 0.1365, 0.5339, 0.3149], ["O", "1a", 0.1459, 0.7531, 0.9635], ["O", "1a", 0.2002, 0.3921, 0.0465], ["O", "1a", 0.2362, 0.0775, 0.8938], ["O", "1a", 0.2478, 0.6469, 0.4648], ["O", "1a", 0.3165, 0.1372, 0.5326], ["O", "1a", 0.3906, 0.0429, 0.2011], ["O", "1a", 0.3932, 0.5801, 0.7397], ["O", "1a", 0.4625, 0.2498, 0.6494], ["O", "1a", 0.535, 0.3132, 0.135], ["O", "1a", 0.5447, 0.8898, 0.7024], ["O", "1a", 0.5786, 0.7359, 0.3932], ["O", "1a", 0.638, 0.8139, 0.0342], ["O", "1a", 0.6493, 0.459, 0.2498], ["O", "1a", 0.7031, 0.5442, 0.8894], ["O", "1a", 0.7371, 0.392, 0.5796], ["O", "1a", 0.7522, 0.962, 0.147], ["O", "1a", 0.8156, 0.0325, 0.637], ["O", "1a", 0.8884, 0.7029, 0.5421], ["O", "1a", 0.8957, 0.235, 0.0761], ["O", "1a", 0.9644, 0.1447, 0.7517]], "relaxed_in": "r²SCAN+U (U = 1 eV on Cr and 1 eV on V)", "starting_structure": "a calculated one from the Alexandria database"}, "ground_state": {"method": "r²SCAN+U", "program": "dft", "energy_above_hull_meV_per_atom": 57, "magnetic_order": "ferrimagnetic", "kind_of_order_is_decided_in_this_method": false}, "notes_on_the_results": {"notes": ["Electrons, whose edge lies at the zone-boundary point k = (0.5, 0.5, 0.5): 8.66 mₑ at 19° from c, 21.9 at 12° from [01−1] and over 150 normal to the bc plane, with a harmonic mean of 17.9. Their density-of-states mass, that of one band with both spins which would hold as many carriers as all their valleys do, is 7.97 mₑ. At the edge's own wavevector, the next band of its spin lies 0.08 eV higher. Among the states within 0.1 eV of the edge, that vertical distance falls to about 0.05 eV. The other spin's edge lies about 0.09 eV higher.", "Holes, whose edge lies at the zone-boundary point k = (0, 0.5, 0): 12.8 mₑ at 14° from [01−1], 31.5 at 16° from [1−10] and 170 at 5° from [111], with a harmonic mean of 25.9. Their density-of-states mass, that of one band with both spins which would hold as many carriers as all their valleys do, is 10.3 mₑ. At the edge's own wavevector, the next band of its spin lies 0.20 eV lower. Among the states within 0.1 eV of the edge, that vertical distance falls to about 0.06 eV. The other spin's edge lies about 0.06 eV lower.", "HSE06 puts the conduction bottom at zone-boundary point k = (0, 0.5, 0.5), so the electrons' masses may differ from these.", "The gap of these bands, 0.92 eV, is well under HSE06's, 2.31, but HSE06 can overstate the gaps of such compounds, so either may be the nearer.", "The remaining notes are on the crystal's structure and ground state.", "The crystal's structure is within 0.1 Å of space group R3.", "The crystal's relaxation began in space group R3 with 36 atoms in the primitive cell, and didn't keep that symmetry.", "The magnetic order is undecided, since the lowest states are too close to rank with confidence.", "The gap depends on the order: in r²SCAN+U and on the same k-points, another state, with opposed spins and no net moment, has a gap that is 0.05 eV wider."], "on_the_method": {"known_error": "We have no test on magnets or on bands as narrow as its electrons' and holes', whose masses depend strongly on the functional and the U, and whose real carriers often hop as small polarons."}}, "run_times": {"this_property": ["r²SCAN+U single point with band energies, 4 runs (36 atoms, 144 k-points, spin-polarised): from 3.2 min (bands at 63 k-points) to 6.9 min (bands at 320 k-points) on 16 vCPUs (AMD EPYC), summing to 22 min.", "BoltzTraP2, band interpolation and Boltzmann transport (36 atoms, 10 bands, 322 irreducible k-points): 5 s on 4 vCPUs (Intel Xeon).", "Together these used 5.9 vCPU-hours."]}}